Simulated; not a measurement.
{"material": "Hf0.5Zr0.5O2 with Ti on 6.25% of the cation sites, as a (111) film at -1% biaxial strain", "series": ["Hf0.5Zr0.5O2 with 2 X on cation sites, in a cell of 32 formula units, as a (111) film at -1% strain: the element X changes", "Hf0.5Zr0.5O2 with 2 Ti on cation sites, in a cell of 32 formula units, as a (111) film: the strain changes", "Fluorite oxides with 2 Ti on cation sites, in a cell of 32 formula units, as a (111) film at -1% strain: the host changes"], "method": "Plane-wave PAW DFT in our DFT code, with static nuclei, in a neutral periodic cell of 32 formula units, Hf15Zr15Ti2O64. Structures were searched with the learned potential PET-MAD, which also proposed the steps, and relaxed on r²SCAN+rVV10's forces at the k-point (¼, ¼, ¼). Values in r²SCAN, PBEsol and LDA are each relaxed again in that functional, on its own lattice, and HSE06's are single points on the r²SCAN+rVV10 structures. Energies, gaps and charges are taken on four k-points that include Γ, after a search for lower electronic states, which also tries spin in the main method, and in the others if the gap is narrow. A gap is between the last filled and the first empty level there, a defect's included. The smooth cutoff is centred at 570 eV, or 510 eV in HSE06. The film is a bulk cell with no surfaces, whose plane is held at this strain from the same composition's stress-free polar phase (positive is tensile). It can stretch and shear out of that plane. The polar phase's long axis is a, its polar and spacer layers alternate along b, and its polar axis is c. Space groups are those of the pure oxides. Each phase was tested for a plateau by relaxing its atoms further, towards 0.001 eV/Å, and then its cell if they moved, and any fall of over 0.5 meV per formula unit was kept. The cations are in one fixed quasi-random arrangement. Coordinations are Hoppe's effective ones, with their weighted bond lengths. The search for the tetragonal phase leans against forms in which Hf and Zr lose their eighth bond, and of two searches for a sevenfold phase, one that keeps it whole is preferred to one that half collapses. Each rival phase is clamped to the same plane, in the lowest of the orientations that fit it best. The polar phase has the film's named orientation, and is listed again in its own lowest one, which is the fair match for its rivals. Lattices are in the first one's axes. The orientations that are tried follow the pure phase's shape and symmetry, so with dopants or vacancies an untried one can lie lower. The other methods keep the main one's orientations, which needn't be their lowest, as the functionals differ in how far they favour a denser one. A phase that wasn't found may last in an orientation that fits less well. Two cells' levels are lined up by the mean electrostatic potential at their O atoms. There is no vibrational, surface or interface energy.", "known_errors": ["The checks against measurements give mean differences, for r²SCAN+rVV10 unless another method is named. Our marks were set beforehand. A value's is in brackets, and changes between compositions or stresses have to be within 50% of their size, with 80% going the right way.", "The polar phase's lattice constants, against measured ones of HfO2 with Ce, Y or Zr and of ZrO2: 0.6% off on 16 values (mark 1%). This met our marks.", "The HSE06 gap, against a film of Hf0.5Zr0.5O2: 6% too high on 1 value (mark 10%). This met our marks.", "The tetragonal phase's energy over the monoclinic's at 0 K, against the heats of that change in hot HfO2 and ZrO2: 28% too high on 2 values (mark 30%); the change is 98% off. This missed our marks.", "Whether the dopants with which one lab found a high remanent polarisation (Y, La, Sr, Ba, Nd, Sm and Er) favour polar over monoclinic HfO2, at 6.25%, more than those with a low one (Al, Ga, In, Mg, Co and Ni): 42 of 42 pairs go the right way. This met our marks. The order within either group wasn't tested.", "Which way HfO2's phases move with more Y, Sr, Ba, Mg or Ce, against experiment: 5 of 6 go the right way. This met our marks. The wrong one is Mg's.", "Other dopants weren't checked, nor the effects of vacancies or strain.", "VASP's r²SCAN+rVV10 differs by 6% on 23 energies (of 36 meV per formula unit on average).", "In undoped crystals, on 33 energies (of 47 meV per formula unit on average), the differences from the RPA are 6% for r²SCAN+rVV10, 33% for r²SCAN, 13% for PBEsol, 35% for LDA and 50% for HSE06.", "A doped cell's stress-free phases are searched twice, the second time harder. So a lower form may remain.", "Another quasi-random arrangement of the dopants changed 84 energies between phases by 24% on average, and 28 meV per formula unit at most."], "doubts": ["Some of these results are doubtful; see the notes after them."], "energy_over_the_polar_phase_meV_per_formula_unit": {"monoclinic (P2₁/c)": {"r²SCAN+rVV10": 15.9, "r²SCAN": -4.4, "PBEsol": 7.0, "LDA": 28.8, "HSE06": -20.4, "methods_agree_on_the_sign": "no"}, "antipolar orthorhombic (Pbca)": {"r²SCAN+rVV10": -18.5, "r²SCAN": -13.9, "PBEsol": -15.7, "LDA": -18.0, "HSE06": -12.4, "methods_agree_on_the_sign": "yes"}, "tetragonal (P4₂/nmc)": {"r²SCAN+rVV10": 30.7, "r²SCAN": 26.2, "PBEsol": 26.9, "LDA": 27.0, "HSE06": 18.9, "methods_agree_on_the_sign": "yes"}, "best-oriented polar": {"r²SCAN+rVV10": 0.0, "r²SCAN": 0.0, "PBEsol": 0.0, "LDA": 0.0, "HSE06": 0.0, "methods_agree_on_the_sign": "too close to tell"}}, "lowest_of_these": {"r²SCAN+rVV10": "antipolar", "r²SCAN": "antipolar", "PBEsol": "antipolar", "LDA": "antipolar", "HSE06": "monoclinic"}, "changes": {"from": "Hf0.5Zr0.5O2 with Ti on 6.25% of the cation sites, as a (111) film at 0% biaxial strain", "the monoclinic (P2₁/c) phase's energy over that of the polar phase in the film's named orientation, in meV per formula unit": {"r²SCAN+rVV10": -14.2, "r²SCAN": -14.3, "PBEsol": -14.7, "LDA": -16.2, "HSE06": -14.5, "methods_agree_on_the_sign": "yes", "note": "In the other case a cell that this rests on has partly collapsed towards another phase or variant, and a lower cell wasn't counted."}, "the antipolar orthorhombic (Pbca) phase's energy over that of the polar phase in the film's named orientation, in meV per formula unit": {"r²SCAN+rVV10": -5.7, "r²SCAN": -6.7, "PBEsol": -5.1, "LDA": -4.6, "HSE06": -6.9, "methods_agree_on_the_sign": "yes"}, "the tetragonal (P4₂/nmc) phase's energy over that of the polar phase in the film's named orientation, in meV per formula unit": {"r²SCAN+rVV10": -7.7, "r²SCAN": -9.4, "PBEsol": -9.4, "LDA": -6.7, "HSE06": -13.1, "methods_agree_on_the_sign": "yes"}, "the best-oriented polar phase's energy over that of the polar phase in the film's named orientation, in meV per formula unit": {"r²SCAN+rVV10": 0.0, "r²SCAN": 0.0, "PBEsol": 0.0, "LDA": 0.0, "HSE06": 0.0, "methods_agree_on_the_sign": "too close to tell"}, "the polar phase's gap, in eV": {"r²SCAN+rVV10": 0.03, "r²SCAN": 0.02, "PBEsol": 0.03, "LDA": 0.03, "HSE06": 0.04, "methods_agree_on_the_sign": "too close to tell"}, "the polar phase's last filled and first empty levels, in eV": {"HSE06": [0.0, 0.04]}}, "phases": {"polar orthorhombic (Pca2₁)": {"search": "PET-MAD relaxed 17 starts, of which 17 kept this phase, and r²SCAN+rVV10 refined 1.", "r²SCAN+rVV10": {"a_b_c_A": [5.217, 5.0, 5.031], "angles_deg": [89.3, 89.3, 89.3], "volume_per_cation_site_A3": 32.8, "by_element": {"Ti": {"coordination": 6.1, "bond_A": 2.021, "bader_charge_e": 2.36}, "Hf": {"coordination": 6.8, "bond_A": 2.124, "bader_charge_e": 2.73}, "Zr": {"coordination": 6.8, "bond_A": 2.136, "bader_charge_e": 2.69}, "O": {"coordination": 3.4, "bond_A": 2.12, "bader_charge_e": -1.34}}, "mean_anion_shifts_from_fluorite_A": {"tetragonal_along_a": 0.356, "polar_along_c": 0.293, "antipolar_along_c": 0.29}, "mean_stress_in_the_plane_GPa": -4.1, "rms_shift_from_the_pure_phase_A": 0.05}, "r²SCAN": {"a_b_c_A": [5.236, 5.012, 5.047], "angles_deg": [89.3, 89.4, 89.4]}, "PBEsol": {"a_b_c_A": [5.209, 4.995, 5.024], "angles_deg": [89.3, 89.3, 89.3]}, "LDA": {"a_b_c_A": [5.163, 4.957, 4.98], "angles_deg": [89.3, 89.3, 89.3]}, "gap_eV": {"r²SCAN+rVV10": 3.43, "r²SCAN": 3.42, "PBEsol": 3.05, "LDA": 3.07, "HSE06": 4.72}}, "monoclinic (P2₁/c)": {"search": "PET-MAD relaxed 18 starts, of which 18 kept this phase, and r²SCAN+rVV10 refined 2.", "r²SCAN+rVV10": {"a_b_c_A": [5.04, 5.151, 5.364], "angles_deg": [84.2, 87.6, 89.7], "volume_per_cation_site_A3": 34.6, "by_element": {"Ti": {"coordination": 5.3, "bond_A": 1.958, "bader_charge_e": 2.36}, "Hf": {"coordination": 6.4, "bond_A": 2.114, "bader_charge_e": 2.73}, "Zr": {"coordination": 6.2, "bond_A": 2.121, "bader_charge_e": 2.69}, "O": {"coordination": 3.2, "bond_A": 2.109, "bader_charge_e": -1.34}}, "mean_stress_in_the_plane_GPa": -0.3}, "r²SCAN": {"a_b_c_A": [5.055, 5.164, 5.385], "angles_deg": [84.1, 87.7, 89.7]}, "PBEsol": {"a_b_c_A": [5.039, 5.146, 5.36], "angles_deg": [84.1, 87.5, 89.6]}, "LDA": {"a_b_c_A": [4.996, 5.108, 5.307], "angles_deg": [84.2, 87.5, 89.5]}, "gap_eV": {"r²SCAN+rVV10": 3.73, "r²SCAN": 3.71, "PBEsol": 3.29, "LDA": 3.3, "HSE06": 5.01}, "last_filled_and_first_empty_levels'_shifts_from_the_polar_phase_eV": {"HSE06": [-0.17, 0.13]}}, "antipolar orthorhombic (Pbca)": {"search": "PET-MAD relaxed 19 starts, of which 19 kept this phase, and r²SCAN+rVV10 refined 2.", "r²SCAN+rVV10": {"a_b_c_A": [5.211, 4.981, 5.035], "angles_deg": [89.4, 89.4, 89.6], "volume_per_cation_site_A3": 32.66, "by_element": {"Ti": {"coordination": 6.4, "bond_A": 2.039, "bader_charge_e": 2.36}, "Hf": {"coordination": 6.9, "bond_A": 2.128, "bader_charge_e": 2.73}, "Zr": {"coordination": 6.8, "bond_A": 2.14, "bader_charge_e": 2.69}, "O": {"coordination": 3.4, "bond_A": 2.124, "bader_charge_e": -1.34}}, "mean_stress_in_the_plane_GPa": -2.9}, "r²SCAN": {"a_b_c_A": [5.224, 4.994, 5.051], "angles_deg": [89.4, 89.5, 89.7]}, "PBEsol": {"a_b_c_A": [5.204, 4.976, 5.028], "angles_deg": [89.4, 89.3, 89.6]}, "LDA": {"a_b_c_A": [5.161, 4.937, 4.985], "angles_deg": [89.5, 89.3, 89.6]}, "gap_eV": {"r²SCAN+rVV10": 3.45, "r²SCAN": 3.42, "PBEsol": 3.07, "LDA": 3.11, "HSE06": 4.71}, "last_filled_and_first_empty_levels'_shifts_from_the_polar_phase_eV": {"HSE06": [-0.12, -0.13]}}, "tetragonal (P4₂/nmc)": {"search": "PET-MAD relaxed 19 starts, of which 19 kept this phase, and r²SCAN+rVV10 refined 3.", "r²SCAN+rVV10": {"a_b_c_A": [5.09, 5.21, 5.067], "angles_deg": [86.6, 90.4, 88.5], "volume_per_cation_site_A3": 33.52, "by_element": {"Ti": {"coordination": 4.3, "bond_A": 1.883, "bader_charge_e": 2.33}, "Hf": {"coordination": 6.3, "bond_A": 2.115, "bader_charge_e": 2.73}, "Zr": {"coordination": 6.7, "bond_A": 2.149, "bader_charge_e": 2.7}, "O": {"coordination": 3.2, "bond_A": 2.116, "bader_charge_e": -1.34}}, "mean_stress_in_the_plane_GPa": 0.1, "rms_shift_from_the_pure_phase_A": 0.23, "share_of_Hf_and_Zr_with_eight_bonds_of_those_that_vacancies_allow": 0.5}, "r²SCAN": {"a_b_c_A": [5.115, 5.26, 5.086], "angles_deg": [86.2, 90.3, 88.0]}, "PBEsol": {"a_b_c_A": [5.089, 5.214, 5.067], "angles_deg": [86.4, 90.2, 88.3]}, "LDA": {"a_b_c_A": [5.032, 5.124, 5.014], "angles_deg": [87.1, 90.4, 88.9]}, "gap_eV": {"r²SCAN+rVV10": 3.85, "r²SCAN": 3.76, "PBEsol": 3.39, "LDA": 3.45, "HSE06": 5.14}, "last_filled_and_first_empty_levels'_shifts_from_the_polar_phase_eV": {"HSE06": [-0.15, 0.27]}}, "non-polar orthorhombic (Pbcn)": {"search": "PET-MAD relaxed 2 starts, of which 0 kept this phase, and r²SCAN+rVV10 refined 1.", "not_found": "In r²SCAN+rVV10 it relaxed to a structure nearer to the monoclinic phase. It ended 0.20 Å rms from the pure monoclinic phase, with 0 atoms over 0.7 Å from its sites, and 37% of the way to the Pbcn phase. That end lies at +13.6 meV per formula unit from the polar phase."}, "best-oriented polar": {"search": "PET-MAD relaxed 20 starts, of which 20 kept this phase, and r²SCAN+rVV10 refined 2.", "r²SCAN+rVV10": {"a_b_c_A": [5.217, 5.0, 5.031], "angles_deg": [89.3, 89.3, 89.3], "volume_per_cation_site_A3": 32.8, "by_element": {"Ti": {"coordination": 6.1, "bond_A": 2.021, "bader_charge_e": 2.36}, "Hf": {"coordination": 6.8, "bond_A": 2.124, "bader_charge_e": 2.73}, "Zr": {"coordination": 6.8, "bond_A": 2.136, "bader_charge_e": 2.69}, "O": {"coordination": 3.4, "bond_A": 2.12, "bader_charge_e": -1.34}}, "mean_stress_in_the_plane_GPa": -4.1}, "r²SCAN": {"a_b_c_A": [5.236, 5.012, 5.047], "angles_deg": [89.3, 89.4, 89.4]}, "PBEsol": {"a_b_c_A": [5.209, 4.995, 5.024], "angles_deg": [89.3, 89.3, 89.3]}, "LDA": {"a_b_c_A": [5.163, 4.957, 4.98], "angles_deg": [89.3, 89.3, 89.3]}, "gap_eV": {"r²SCAN+rVV10": 3.43, "r²SCAN": 3.42, "PBEsol": 3.05, "LDA": 3.07, "HSE06": 4.72}, "last_filled_and_first_empty_levels'_shifts_from_the_polar_phase_eV": {"HSE06": [0.0, 0.0]}}}, "r²SCAN+rVV10_structure_of_the_polar_phase": {"cell_A": [[10.434, 0.062, 0.063], [0.054, 9.999, 0.063], [0.054, 0.062, 10.061]], "fractional_positions": {"Ti": "0.0182 0.0039 0.0010; 0.2321 0.5068 0.2520", "Hf": "0.0164 0.0091 0.4999; 0.9830 0.2392 0.7500; 0.0168 0.5078 0.4982; 0.9866 0.7417 0.2502; 0.2658 0.2426 0.5001; 0.2652 0.7379 0.4959; 0.4845 0.2448 0.2524; 0.4833 0.2423 0.7496; 0.5154 0.5093 0.0004; 0.5156 0.5079 0.4998; 0.4822 0.7384 0.2486; 0.7339 0.0118 0.7506; 0.7683 0.2387 0.9982; 0.7668 0.2407 0.4996; 0.7659 0.7444 0.0029", "Zr": "0.9858 0.2402 0.2470; 0.0163 0.5086 0.0026; 0.9840 0.7431 0.7485; 0.2339 0.0103 0.2491; 0.2327 0.0088 0.7526; 0.2634 0.2425 0.0003; 0.2337 0.5099 0.7487; 0.2654 0.7400 0.0019; 0.5145 0.0096 0.0018; 0.5142 0.0084 0.4997; 0.4834 0.7417 0.7480; 0.7358 0.0095 0.2486; 0.7356 0.5091 0.2501; 0.7351 0.5095 0.7520; 0.7661 0.7415 0.4995", "O": "0.1327 0.1461 0.1259; 0.1180 0.1469 0.3774; 0.1317 0.1471 0.6265; 0.1103 0.1416 0.8803; 0.0703 0.4145 0.1875; 0.1870 0.4142 0.4265; 0.0658 0.4107 0.6799; 0.1832 0.4116 0.9299; 0.1378 0.6401 0.1312; 0.1186 0.6453 0.3747; 0.1310 0.6467 0.6240; 0.1161 0.6490 0.8781; 0.0638 0.9126 0.1754; 0.1830 0.9102 0.4301; 0.0643 0.9136 0.6816; 0.1799 0.9154 0.9384; 0.3834 0.1138 0.1278; 0.3663 0.1067 0.3757; 0.3818 0.1064 0.6265; 0.3651 0.1079 0.8763; 0.3126 0.3526 0.1893; 0.4367 0.3369 0.4366; 0.3146 0.3391 0.6814; 0.4343 0.3405 0.9333; 0.3827 0.6053 0.1253; 0.3633 0.5999 0.3697; 0.3815 0.6053 0.6219; 0.3673 0.6048 0.8745; 0.3167 0.8410 0.1815; 0.4342 0.8358 0.4321; 0.3122 0.8383 0.6804; 0.4321 0.8418 0.9310; 0.6337 0.1480 0.1253; 0.6177 0.1483 0.3749; 0.6315 0.1476 0.6250; 0.6168 0.1476 0.8752; 0.5656 0.4135 0.1842; 0.6848 0.4120 0.4333; 0.5642 0.4136 0.6843; 0.6849 0.4120 0.9348; 0.6325 0.6468 0.1246; 0.6159 0.6459 0.3750; 0.6318 0.6450 0.6246; 0.6167 0.6480 0.8770; 0.5645 0.9122 0.1845; 0.6852 0.9139 0.4343; 0.5650 0.9140 0.6847; 0.6847 0.9135 0.9335; 0.8883 0.1006 0.1186; 0.8685 0.1054 0.3734; 0.8818 0.1044 0.6239; 0.8666 0.1057 0.8731; 0.8177 0.3381 0.1789; 0.9345 0.3394 0.4324; 0.8143 0.3374 0.6821; 0.9342 0.3420 0.9296; 0.8850 0.6081 0.1267; 0.8691 0.6051 0.3755; 0.8837 0.6047 0.6258; 0.8667 0.6129 0.8777; 0.8134 0.8354 0.1866; 0.9364 0.8400 0.4316; 0.8143 0.8396 0.6846; 0.9373 0.8526 0.9395"}}, "notes_on_the_results": {"doubts": ["The cell that is listed as the monoclinic phase is strongly distorted, and lies 33% of the way to the tetragonal phase.", "The cell that is listed as tetragonal is so only on average. It has distorted with the cell's own period, and only 50% of the Hf and Zr that could have eight bonds keep them. An undistorted tetragonal phase would lie higher."]}, "run_times": ["one phase's search with PET-MAD, and its r²SCAN+rVV10 relaxations in our DFT code, 5 runs (96 atoms): 172 to 412 s each on 4 vCPUs (AMD EPYC).", "one phase's search with PET-MAD, and its r²SCAN+rVV10 relaxations in our DFT code, 5 runs (96 atoms): 161 to 458 s each on 8 vCPUs (AMD EPYC).", "tighter r²SCAN+rVV10 relaxations of the phases in our DFT code, 6 runs (96 atoms): 71 to 171 s each on 8 vCPUs (Intel Xeon).", "one phase's r²SCAN+rVV10 relaxations in our DFT code as a clamped film, with starts and steps from PET-MAD, 6 runs (96 atoms): 207 to 490 s each on 8 vCPUs (Intel Xeon).", "r²SCAN+rVV10 single points in our DFT code, with a search for lower electronic states and Bader charges (96 atoms): 2,718 s on 8 vCPUs (Intel Xeon).", "the phases, bands and saddle relaxed again in r²SCAN, in our DFT code, with steps from PET-MAD (96 atoms): 4,476 s on 8 vCPUs (Intel Xeon).", "tighter r²SCAN relaxations of the phases in our DFT code (96 atoms): 1,165 s on 8 vCPUs (Intel Xeon).", "r²SCAN single points in our DFT code, with a search for lower electronic states (96 atoms): 2,676 s on 8 vCPUs (Intel Xeon).", "the phases, bands and saddle relaxed again in PBEsol, in our DFT code, with steps from PET-MAD (96 atoms): 2,741 s on 8 vCPUs (Intel Xeon).", "tighter PBEsol relaxations of the phases in our DFT code (96 atoms): 340 s on 8 vCPUs (Intel Xeon).", "PBEsol single points in our DFT code, with a search for lower electronic states (96 atoms): 299 s on 8 vCPUs (Intel Xeon).", "the phases, bands and saddle relaxed again in LDA, in our DFT code, with steps from PET-MAD (96 atoms): 2,341 s on 8 vCPUs (Intel Xeon).", "tighter LDA relaxations of the phases in our DFT code (96 atoms): 271 s on 8 vCPUs (Intel Xeon).", "LDA single points in our DFT code, with a search for lower electronic states (96 atoms): 568 s on 8 vCPUs (Intel Xeon).", "HSE06 single points in our DFT code, with a search for lower electronic states (96 atoms): 2,740 s on 16 vCPUs (Intel Xeon).", "r²SCAN+rVV10 single points in our DFT code, with a search for lower electronic states (96 atoms): 325 s on 8 vCPUs (Intel Xeon).", "HSE06 single points in our DFT code, with a search for lower electronic states (96 atoms): 94 s on one H100."]}